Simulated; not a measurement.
{"formula": "MoNi2Rh2", "space_group": "C2/m", "property": "relaxed structure and formation energy", "method": {"name": "r²SCAN", "program": "dft", "known_error": "On magnetic metals in our tests, it missed measured formation enthalpies by 0.08 eV per atom and volumes by 2% on average. Its competing phases and elements may have used any of our builds. Put on one zero, their energies agreed within 0.13 meV per atom in nine of ten, but about one magnetic run in fifty ended in another state."}, "notes": ["A learned potential took the relaxation's first steps, and DFT finished it. No distortion of lower symmetry was looked for, except any that an order of spins or orbitals brings, so the crystal may be unstable against one.", "The hull is built from a list of measured and predicted phases of these elements, in the same method. Most of those were relaxed by a learned potential and then loosely by DFT, which in a few left the potential's cell as it was.", "In our tests the cohesive energies of 22 transition metals missed by 0.4 eV per atom on average, and a compound carries its elements' errors in proportion.", "The states at the Fermi level are averaged over about 0.1 eV.", "A label such as Ni1 counts that element's sites, in the structure's order.", "The formation energy is relative to bcc Mo, ferromagnetic fcc Ni and fcc Rh.", "Our list of phases has no other structure of this formula, so none was compared."], "caution": "Some of these results are doubtful; see the notes after them.", "values": {"formation_energy_eV_per_atom": -0.084, "energy_above_hull_meV_per_atom": 82, "cohesive_energy_eV_per_atom": 5.25, "band_gap_eV": 0.0, "states_at_fermi_level_per_eV_per_atom": 1.07, "unenhanced_sommerfeld_coefficient_mJ_per_K2_per_mol_of_atoms": 2.51, "density_g_per_cm3": 10.87, "volume_Å3_per_atom": 12.8, "magnetic_order": "ferromagnetic", "kind_of_order_is_decided_in_this_method": false, "net_moment_μB_per_formula_unit": 0.88, "dimensions_of_bonding": 3, "is_polar": false, "nearest_neighbours_Å": {"Ni–Ni": 2.54, "Ni–Rh": 2.58, "Mo–Ni": 2.59, "Rh–Rh": 2.6}, "neighbours": {"Mo": "6 Ni at 2.59 to 2.63 Å and 6 Rh at 2.61 to 2.71 Å [cuboctahedron]", "Ni1": "7 Rh (2 at 2.58, 1 at 2.63 and 4 at 2.65 Å), 3 Mo (2 at 2.60 and 1 at 2.61 Å) and 2 Ni at 2.65 and 2.84 Å [cuboctahedron]", "Ni2": "4 Ni (2 at 2.54, 1 at 2.65 and 1 at 2.67 Å), 5 Rh (2 at 2.58 and 3 at 2.63 Å) and 3 Mo (1 at 2.59 and 2 at 2.63 Å) [cuboctahedron]", "Rh1": "4 Rh (1 at 2.61, 2 at 2.64 and 1 at 2.70 Å), 3 Mo (2 at 2.61 and 1 at 2.71 Å) and 5 Ni (1 at 2.63 and 4 at 2.65 Å) [cuboctahedron]", "Rh2": "7 Ni (4 at 2.58 and 3 at 2.63 Å), 2 Rh at 2.60 and 2.70 Å and 3 Mo (2 at 2.62 and 1 at 2.63 Å) [cuboctahedron]"}, "shortest_distances_of_other_pairs_Å": {"Mo–Mo": 3.64}, "lowest_mixture_of_other_formulas": [{"formula": "MoNiRh2", "space_group": "Pmmn", "share_of_atoms": 0.8, "formation_energy_eV_per_atom": -0.209, "structure_is_from": "Alexandria"}, {"formula": "Ni", "share_of_atoms": 0.2}], "energy_above_that_mixture_meV_per_atom": 82}, "structure": {"cell": {"a": 8.338, "b": 3.644, "c": 8.428, "beta": 90.83}, "sites": [["Mo", "4i", 0.2463, 0, 0.252], ["Ni", "4i", 0.0539, 0, 0.841], ["Ni", "4i", 0.1545, 0, 0.5442], ["Rh", "4i", 0.3517, 0, 0.9492], ["Rh", "4i", 0.4535, 0, 0.6468]], "relaxed_in": "r²SCAN", "before_relaxation": {"source": "a calculated one from the Alexandria database", "space_group": "C2/m", "cell": {"a": 8.43, "b": 3.688, "c": 8.502, "beta": 90.79}, "sites": [["Mo", "4i", 0.2472, 0, 0.2527], ["Ni", "4i", 0.0531, 0, 0.8412], ["Ni", "4i", 0.1529, 0, 0.5455], ["Rh", "4i", 0.3512, 0, 0.9491], ["Rh", "4i", 0.4519, 0, 0.6462]]}}, "notes_on_the_results": {"notes": ["The magnetic order is undecided, since the lowest states are too close to rank with confidence. DFT often gives a metal weak moments that the real one lacks, so this one's may not be real."]}, "run_times": {"relaxation_and_ground_state": ["The learned potential PET-OMat, first guess at the structure, which DFT may not use (10 atoms): 14 s on 4 vCPUs (AMD EPYC).", "r²SCAN single point, 2 runs (10 atoms): 35 s (80 k-points, spin-polarised) and 44 s (384 k-points, light settings) on 4 vCPUs (Intel Xeon).", "r²SCAN single point, 21 runs: from 9 s (10 atoms, 384 k-points, spin-polarised, light settings) to 78 s (20 atoms, 192 k-points, spin-polarised, light settings) on 16 vCPUs, summing to 9.1 min.", "r²SCAN relaxation, 2 runs (10 atoms, 320 k-points): 8 s (5 steps) and 28 s (spin-polarised, 6 steps) on 16 vCPUs (AMD EPYC).", "r²SCAN single point, 21 runs (spin-polarised, light settings): from 81 s to 9.6 min (both of those: 20 atoms, 192 k-points) on 16 vCPUs, summing to 62 min.", "r²SCAN single point with band energies (10 atoms, 784 k-points, bands at 414 k-points, spin-polarised): 48 s on 16 vCPUs (AMD EPYC).", "Together these used 19 vCPU-hours."]}}